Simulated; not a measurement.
{"material": "amorphous Al₈₄Ta₁₆ oxide", "family": "optical oxide films and glasses", "design": {"base": "Al", "second": "Ta", "second_percent": 16, "third": null, "third_percent": 0, "fourth": null, "fourth_percent": 0}, "nominal_atomic_percent": {"Al": 31.58, "O": 62.41, "Ta": 6.02}, "method": "One cell of this glass, which learned potentials quenched from the melt and DFT then relaxed. One cell's values scatter about the glass's. Springs kept the hot anions from pairing. So fast a quench leaves more disorder than a real glass has, and the composition may really crystallise or unmix. VASP then calculated the cells in r²SCAN+rVV10 at one k-point, without spin. A cell counts as relaxed if no force is over 0.15 eV/Å. A learned potential proposes how the ions follow a strain or a field, and directions in which it slides are pinned. That can leave one cell's modulus a fifth too high. The moduli are Voigt's averages, an upper bound. Neighbours are counted within 1.32 times the cation's usual distance to its three nearest anions, and their means are over the cations. The mean bond length averages each kind of bond's median. The formation energy is from the elements' crystals and molecules, whose runs had their own cutoff and k-meshes, with no correction. The electrons' responses are plain r²SCAN's. The spectrum is of independent electrons on a finer mesh, with the empty bands raised by HSE06's shift. Tauc's line is fitted where α is 30,000 to 200,000 per cm, and no gap is given where it ends well below the cells' lowest transitions. The index is at 633 nm, from ε∞ in a finite field, with that spectrum's dispersion.", "check_against_measurements": {"summary": "Against measurements on dense films and bulk glasses of oxides and oxynitrides, this method's mean error, and its root-mean-square error in a change, were: density 1% low and 5% (45 cases); Young's modulus 18% low and 21% (29 cases); index 1% high and 3% (34 cases); dielectric constant κ 3% low and 37% (76 cases); Tauc gap 13% low and 23% (31 cases, and 1 with no value). Over amorphous materials of all sorts, they were 1% high and 2% for 50 bond lengths, and 1% high and 13% for 53 coordination numbers. No formation energy or thermal conductivity was compared.", "properties": {"density": {"bar": "met", "least_change_taken_as_resolved": "12%"}, "Young's modulus": {"bar": "missed, with an error in a change of 21% (23% among films), against a bar of 11% and 64% for predicting no change", "least_change_taken_as_resolved": "26%"}, "refractive index": {"bar": "missed, with an error in a change of 4.1% among films, against a bar of 3.5% and 19% for predicting no change", "least_change_taken_as_resolved": "7%"}, "dielectric constant κ": {"bar": "missed, with an error in a change of 37% (45% among films), against a bar of 15% and 90% for predicting no change", "least_change_taken_as_resolved": "57%"}, "Tauc gap": {"bar": "missed, with an error in a change of 23%, against a bar of 9% and 39% for predicting no change", "least_change_taken_as_resolved": "26%"}, "mean bond length": {"bar": "missed, with an error in a change of 2.7% among films, against a bar of 2% and 22% for predicting no change", "least_change_taken_as_resolved": "4%"}, "mean coordination number": {"bar": "missed, with an error in a change of 13% (15% among films), against a bar of 10% and 69% for predicting no change", "least_change_taken_as_resolved": "17%"}}}, "atoms_in_the_cell": {"Al": 32, "O": 63, "Ta": 6}, "density_g_per_cm3": 4.252, "youngs_modulus_gpa": 154.88, "mean_coordination": 4.842, "mean_bond_length_angstrom": 1.839, "formation_energy_ev_per_atom": -3.204, "static_dielectric_constant": 10.268, "refractive_index": 1.763, "tauc_gap_ev": 4.982, "bulk_modulus_gpa": 120.996, "shear_modulus_gpa": 60.187, "electronic_dielectric_constant": 3.042, "hse06_gap_between_levels_at_gamma_ev": 4.546, "failures": [], "structure_from_the_learned_potential": {"cubic_cell_side_angstrom": 10.499, "positions_angstrom": {"Al": [[10.389, 6.143, 0.166], [7.591, 4.542, 5.758], [5.24, 0.799, 7.485], [0.623, 8.12, 2.2], [9.652, 8.488, 6.204], [2.808, 6.6, 0.435], [8.534, 7.304, 8.56], [6.054, 8.599, 7.782], [3.547, 8.673, 2.638], [2.188, 1.504, 2.566], [4.667, 5.571, 2.067], [9.038, 5.858, 3.033], [5.139, 0.618, 1.645], [2.07, 1.369, 8.659], [9.77, 0.443, 1.222], [5.197, 3.792, 4.18], [7.374, 6.52, 0.526], [8.31, 0.246, 5.854], [7.301, 9.501, 10.474], [4.053, 9.377, 9.946], [4.449, 3.068, 8.914], [1.392, 4.199, 9.335], [9.497, 0.456, 8.692], [6.224, 5.51, 8.038], [3.659, 6.414, 8.366], [1.253, 4.23, 3.662], [1.583, 10.226, 0.294], [9.199, 3.807, 1.138], [6.407, 3.535, 1.143], [7.589, 2.886, 8.697], [3.578, 3.269, 1.216], [8.337, 8.867, 3.17]], "O": [[4.614, 4.745, 8.371], [3.641, 1.496, 1.572], [7.429, 6.127, 9.307], [8.766, 9.293, 4.895], [3.35, 5.007, 1.005], [4.952, 3.685, 2.452], [8.877, 5.774, 1.198], [0.527, 0.748, 9.458], [8.601, 0.218, 10.247], [2.301, 0.84, 4.169], [9.384, 2.131, 1.837], [9.054, 1.677, 5.047], [1.91, 8.422, 3.363], [1.208, 3.105, 5.112], [3.681, 1.852, 7.667], [6.218, 5.687, 6.167], [4.912, 9.779, 8.342], [1.906, 5.732, 4.307], [3.555, 7.68, 9.716], [7.391, 4.196, 7.556], [4.917, 5.59, 3.897], [6.848, 0.591, 4.223], [6.522, 1.693, 1.934], [9.407, 10.023, 7.183], [6.688, 0.124, 6.61], [5.597, 10.017, 0.332], [9.616, 7.582, 3.022], [4.7, 10.079, 3.041], [2.562, 2.892, 9.628], [6.024, 8.361, 6.02], [8.663, 7.244, 6.86], [6.173, 5.46, 1.169], [7.445, 8.752, 8.859], [7.788, 3.766, 2.424], [6.664, 8.371, 3.611], [9.961, 7.24, 9.46], [7.604, 8.182, 1.096], [1.179, 6.797, 1.176], [1.315, 1.41, 6.962], [4.287, 0.378, 5.801], [0.594, 3.81, 7.823], [4.002, 7.183, 1.839], [1.02, 0.946, 1.475], [8.63, 10.488, 2.533], [6.011, 2.094, 8.435], [9.329, 4.281, 5.734], [2.191, 3.261, 2.55], [0.087, 4.359, 0.026], [0.153, 9.3, 0.988], [0.796, 8.067, 5.832], [6.802, 3.288, 4.712], [10.209, 4.58, 2.954], [7.825, 3.377, 10.395], [2.184, 5.743, 9.309], [2.776, 0.001, 9.474], [8.969, 2.003, 7.902], [5.009, 3.092, 0.083], [4.167, 8.097, 4.439], [3.927, 3.128, 5.147], [7.716, 5.958, 4.22], [3.079, 6.779, 6.719], [5.364, 7.058, 8.144], [2.987, 9.404, 1.095]], "Ta": [[7.981, 1.955, 3.226], [2.326, 7.321, 5.123], [10.269, 2.895, 6.455], [6.047, 6.888, 4.716], [5.573, 9.868, 4.789], [2.773, 1.778, 5.686]]}}, "structure_relaxed_by_dft": {"cubic_cell_side_angstrom": 10.491, "positions_angstrom": {"Al": [[10.388, 6.138, 0.17], [7.581, 4.542, 5.763], [5.227, 0.799, 7.476], [0.627, 8.117, 2.2], [9.646, 8.487, 6.196], [2.811, 6.595, 0.433], [8.538, 7.298, 8.551], [6.053, 8.603, 7.775], [3.552, 8.671, 2.635], [2.187, 1.501, 2.564], [4.664, 5.567, 2.064], [9.038, 5.852, 3.035], [5.137, 0.619, 1.638], [2.059, 1.37, 8.648], [9.763, 0.446, 1.217], [5.189, 3.796, 4.183], [7.373, 6.51, 0.529], [8.291, 0.244, 5.837], [7.293, 9.491, 10.467], [4.047, 9.373, 9.938], [4.442, 3.064, 8.91], [1.39, 4.2, 9.33], [9.484, 0.448, 8.685], [6.222, 5.511, 8.038], [3.663, 6.411, 8.36], [1.249, 4.221, 3.663], [1.581, 10.221, 0.292], [9.195, 3.806, 1.145], [6.405, 3.52, 1.15], [7.583, 2.883, 8.696], [3.579, 3.268, 1.218], [8.331, 8.855, 3.162]], "O": [[4.614, 4.741, 8.367], [3.641, 1.497, 1.573], [7.427, 6.126, 9.301], [8.754, 9.282, 4.887], [3.353, 5.002, 1.0], [4.95, 3.68, 2.454], [8.877, 5.768, 1.197], [0.521, 0.739, 9.452], [8.586, 0.22, 10.242], [2.303, 0.827, 4.161], [9.379, 2.131, 1.824], [9.058, 1.675, 5.049], [1.916, 8.42, 3.36], [1.2, 3.098, 5.107], [3.674, 1.851, 7.657], [6.216, 5.686, 6.167], [4.899, 9.772, 8.333], [1.9, 5.722, 4.299], [3.557, 7.677, 9.707], [7.39, 4.195, 7.559], [4.893, 5.586, 3.894], [6.861, 0.59, 4.237], [6.513, 1.691, 1.94], [9.395, 10.018, 7.173], [6.674, 0.111, 6.61], [5.595, 10.01, 0.328], [9.613, 7.574, 3.017], [4.708, 10.072, 3.034], [2.559, 2.892, 9.61], [6.02, 8.354, 6.015], [8.661, 7.232, 6.849], [6.177, 5.449, 1.176], [7.447, 8.744, 8.853], [7.785, 3.761, 2.428], [6.659, 8.361, 3.598], [9.96, 7.235, 9.456], [7.597, 8.173, 1.098], [1.183, 6.793, 1.179], [1.301, 1.414, 6.962], [4.274, 0.376, 5.793], [0.581, 3.823, 7.824], [4.006, 7.18, 1.836], [1.017, 0.943, 1.479], [8.625, 10.483, 2.533], [6.006, 2.091, 8.423], [9.317, 4.288, 5.726], [2.192, 3.258, 2.551], [0.09, 4.356, 0.034], [0.15, 9.294, 0.988], [0.803, 8.083, 5.83], [6.788, 3.289, 4.718], [10.203, 4.57, 2.947], [7.817, 3.374, 10.392], [2.187, 5.741, 9.304], [2.78, 0.017, 9.473], [8.959, 2.0, 7.899], [5.007, 3.081, 0.083], [4.174, 8.096, 4.434], [3.916, 3.141, 5.153], [7.705, 5.949, 4.204], [3.093, 6.766, 6.707], [5.366, 7.061, 8.134], [2.987, 9.398, 1.093]], "Ta": [[7.984, 1.951, 3.226], [2.325, 7.313, 5.119], [10.249, 2.897, 6.457], [6.041, 6.88, 4.706], [5.566, 9.856, 4.79], [2.763, 1.783, 5.677]]}}, "run_times": ["melt and quench on the learned potential PET-MAD-S 1.6 (with VASP's single points, to correct its pressure), 6 runs (101 atoms): 4,633 to 6,693 s each on 4 vCPUs (AMD EPYC).", "r²SCAN+rVV10 relaxation in VASP, 6 runs (101 atoms): 295 to 551 s each on 16 vCPUs (AMD EPYC).", "r²SCAN response to a field in VASP, 4 runs (101 atoms): 773 to 1,557 s each on 16 vCPUs (AMD EPYC, Intel Xeon).", "r²SCAN+rVV10 force constants in VASP, 4 runs (101 atoms): 485 to 791 s each on 16 vCPUs (AMD EPYC).", "r²SCAN+rVV10 elastic constants in VASP, 6 runs (101 atoms): 489 to 1,296 s each on 16 vCPUs (AMD EPYC, Intel Xeon).", "HSE06 levels in VASP, 4 runs (101 atoms): 134 to 227 s each on 16 vCPUs (AMD EPYC, Intel Xeon).", "r²SCAN optical spectrum in VASP, 4 runs (101 atoms): 430 to 636 s each on 16 vCPUs (AMD EPYC)."]}